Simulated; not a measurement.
{"formula": "CsKPb2As2", "space_group": "P3m1", "property": "effective masses", "method": {"name": "r²SCAN+rVV10 without spin–orbit coupling or phonons, as the bare bands' conductivity masses, averaged over each edge's carriers at 300 K", "program": "The DFT code and BoltzTraP2 26.3.1"}, "notes": ["A carrier's mass is the harmonic mean over directions.", "The distance to the next band is the least at one k-point, among the states within 0.1 eV of the edge.", "Spin–orbit coupling on its heavy atoms can change the masses markedly.", "Coordinates of k are in the reciprocal axes of the conventional cell.", "The remaining notes are on the crystal's structure and ground state.", "The ground state's two gaps alone don't show whether spin–orbit coupling has inverted the bands.", "Without spin–orbit coupling, the gap in r²SCAN+rVV10 of a compound of Pb, Bi or Po can be far wider than the real one, as it is in PbTe and Bi₂Te₃.", "With spin–orbit coupling a gap in r²SCAN+rVV10 is usually too narrow, unless the bands are inverted, so it needn't be nearer the real one than the gap without."], "caution": "Some of these results are doubtful; see the notes after them.", "structure": {"cell": {"a": 4.309, "c": 12.964}, "sites": [["Cs", "1a", 0, 0, 0], ["K", "1b", "1/3", "2/3", 0.4983], ["Pb", "1c", "2/3", "1/3", 0.2906], ["Pb", "1c", "2/3", "1/3", 0.7619], ["As", "1a", 0, 0, 0.6581], ["As", "1b", "1/3", "2/3", 0.1875]], "relaxed_in": "r²SCAN+rVV10", "starting_structure": "a calculated one from the Open Quantum Materials Database"}, "values": {"electron_mass_mₑ": 0.31, "electron_masses_by_direction_mₑ": {"in the ab plane": 0.25, "along c": 0.6}, "electron_density_of_states_mass_mₑ": 0.34, "effective_density_of_conduction_states_at_300_K_per_cm3": 4.9e+18, "conduction_bottom_at": "Γ", "distance_to_the_next_conduction_band_eV": 0.21, "hole_mass_mₑ": 0.45, "hole_masses_by_direction_mₑ": {"in the ab plane": 0.56, "along c": 0.33}, "hole_density_of_states_mass_mₑ": 1.4, "effective_density_of_valence_states_at_300_K_per_cm3": 4.4e+19, "valence_top_at": "near k = (0.05, 0.05, 0)", "distance_to_the_next_valence_band_eV": 0.58}, "ground_state": {"method": "r²SCAN+rVV10", "program": "dft", "energy_above_hull_meV_per_atom": 10, "magnetic_order": "none"}, "notes_on_the_results": {"notes": ["Spin–orbit coupling may invert these bands, which would make these masses false."], "on_the_method": {"known_error": "Spin–orbit coupling takes much of this crystal's gap, so these masses can be far off, which our tests don't cover."}}, "run_times": {"this_property": ["r²SCAN+rVV10 single point with band energies, 3 runs (6 atoms, 144 k-points): from 9 s (bands at 1 k-point) to 17 s (bands at 50 k-points) on 4 vCPUs (Intel Xeon), summing to 38 s.", "r²SCAN+rVV10 single point with band energies, 4 runs (6 atoms, 144 k-points): from 8 s (bands at 320 k-points) to 13 s (bands at 167 k-points) on 16 vCPUs (Intel Xeon), summing to 42 s.", "BoltzTraP2, band interpolation and Boltzmann transport (6 atoms, 3 bands, 355 irreducible k-points): 31 s on 4 vCPUs (AMD EPYC).", "Together these used 16 vCPU-minutes."]}}